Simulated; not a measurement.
{"formula": "CsMn2P2", "space_group": "I4/mmm", "property": "shifts of the vibrations at Γ with pressure", "method": {"name": "harmonic modes at Γ, from force constants by displacements in r²SCAN, in cells with 2% less and more volume, with the shape and atoms relaxed, in the same magnetic order", "program": "The DFT code, with our own scripts for the modes and their slopes", "known_error": "In our only test on a metal, Sb, the slope was nearly twice the measured one, while in 14 insulators without moments, half of 62 measured slopes, all under 10 cm⁻¹ per GPa, were met within 0.4."}, "notes": ["A Grüneisen parameter is −d ln ν/d ln V, and a slope is that times the frequency over the bulk modulus, both at zero pressure and 0 K.", "In our tests, two codes' Grüneisen parameters differed by up to 0.15 for lines above 170 cm⁻¹, and mostly by up to 0.4 for those from 90 to 150, and none under 90 was compared. For a line near 90 cm⁻¹ that pressure softens fast, they were −5.9 and −4.4.", "In our tests on 20 non-magnetic metals in r²SCAN, 1.5 times the k-points along each axis changed the highest line's Grüneisen parameter by 3% or less in 18, and by 10 and 14% in the other two.", "The k-points can move a metal's low modes far: in our tests a denser mesh raised one by half in one metal, and made a large imaginary one real in another.", "Wavevectors q are in the reciprocal axes of the conventional cell.", "The remaining notes are on the crystal's structure and ground state.", "r²SCAN can give a metal moments that are too large, or that the real one lacks, and can choose the wrong order.", "r²SCAN's large moments on Mn made several metals' volumes over 5% too large in our tests."], "caution": "Some of these results are doubtful; see the notes after them.", "values": {"highest_mode_slope_cm-1_per_GPa": 6.1, "highest_mode_gruneisen_parameter": 0.56, "least_gruneisen_parameter_of_modes_from_50_cm-1": 0.5, "modes": [{"frequency_cm-1": 63, "symmetry": "Eu", "allowed_in": "infrared", "gruneisen_parameter": 3.1, "slope_cm-1_per_GPa": 6.4, "kinetic_energy_and_motion": "Cs 56%, Mn 30%"}, {"frequency_cm-1": 86, "symmetry": "A2u", "allowed_in": "infrared", "gruneisen_parameter": 3.1, "slope_cm-1_per_GPa": 8.9, "kinetic_energy_and_motion": "Cs 56%, Mn 25%, P 19%"}, {"frequency_cm-1": 152, "symmetry": "Eg", "allowed_in": "Raman", "gruneisen_parameter": 0.5, "slope_cm-1_per_GPa": 2.6, "kinetic_energy_and_motion": "Mn 65%, P 35%"}, {"frequency_cm-1": 164, "symmetry": "B1g", "allowed_in": "Raman", "gruneisen_parameter": 1.0, "slope_cm-1_per_GPa": 5.6, "kinetic_energy_and_motion": "Mn 100%"}, {"frequency_cm-1": 237, "symmetry": "A1g", "allowed_in": "Raman", "gruneisen_parameter": 0.67, "slope_cm-1_per_GPa": 5.3, "kinetic_energy_and_motion": "P 100%"}, {"frequency_cm-1": 263, "symmetry": "A2u", "allowed_in": "infrared", "gruneisen_parameter": 0.71, "slope_cm-1_per_GPa": 6.3, "kinetic_energy_and_motion": "P 61%, Mn 39%; stretches Mn–P"}, {"frequency_cm-1": 325, "symmetry": "Eg", "allowed_in": "Raman", "gruneisen_parameter": 0.72, "slope_cm-1_per_GPa": 7.8, "kinetic_energy_and_motion": "P 65%, Mn 35%; stretches Mn–P"}, {"frequency_cm-1": 327, "symmetry": "Eu", "allowed_in": "infrared", "gruneisen_parameter": 0.56, "slope_cm-1_per_GPa": 6.1, "kinetic_energy_and_motion": "P 66%, Mn 34%; stretches Mn–P"}], "bulk_modulus_GPa": 30, "percent_change_of_axes_for_1_percent_of_volume": {"a": 0.26, "c": 0.48}}, "structure": {"cell": {"a": 4.178, "c": 13.954}, "sites": [["Cs", "2a", 0, 0, 0], ["Mn", "4d", 0, 0.5, 0.25], ["P", "4e", 0, 0, 0.3319]], "relaxed_in": "r²SCAN", "starting_structure": "a measured one from the Crystallography Open Database"}, "ground_state": {"method": "r²SCAN", "program": "dft", "energy_above_hull_meV_per_atom": 0, "magnetic_order": "antiferromagnetic"}, "notes_on_the_results": {"notes": ["If it's really a metal, free electrons largely hide the infrared lines.", "Its harmonic spectrum, by frozen waves, has a mode of 26i cm⁻¹ at q = (1/2, 0, 0), so the crystal may distort at 0 K, and all of this is for the undistorted structure. r²SCAN can invent an imaginary mode in a magnetic metal: in our test it gave a stable ferromagnet (hcp Co) a large one, in two programs."]}, "run_times": {"this_property": ["r²SCAN relaxation in a fixed cell, 5 runs (10 atoms, 392 k-points, spin-polarised): from 9 s (1 step) to 15 s (3 steps) on 16 vCPUs (AMD EPYC), summing to 59 s.", "r²SCAN finite-difference Γ-point phonons with their ground state, 3 runs (10 atoms, 392 k-points, spin-polarised): 6.0 to 13 min each on 16 vCPUs (Intel Xeon), summing to 29 min.", "Together these used 8.1 vCPU-hours."]}}